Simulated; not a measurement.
{"series": "Mg between the atoms in AlN, at each charge, as a scatterer of heat", "what_changes": "the charge", "about": "These values are gathered from the members' own records, and the series may have further members that aren't given here. A pair of members is compared in the methods that have both. The methods disagree on it if two put it in opposite orders, each by more than any stated margin, and it's otherwise too close to tell if one is within that margin. Signs are counted likewise. A percentage is null where the mean size is within the margin. Agreement between methods doesn't show that they're right.", "quantities": [{"quantity": "the thermal resistivity that 1e20 defects per cm³ add at 300 K, in m K/kW", "methods_and_checks": ["Each value is from VASP's force constants in that method, our T-matrix for one defect, and phono3py's Boltzmann equation, with our own sum over the three lowest branches. HSE06 and PBEsol take part of their force constants from r²SCAN, so the three aren't independent. Scattering by free carriers is left out, and for dopants that give them the measured added resistivity is typically four times r²SCAN's. For other impurities r²SCAN's is typically off by a factor of 1.6, either way. Both missed our pass mark of 1.5. Defects nearly always lower the conductivity, so the tally of signs says little here."], "members": [{"member": "a charge of +2", "r²SCAN": 2.62, "HSE06": 2.65, "PBEsol": 3.05}, {"member": "a charge of 0", "r²SCAN": 4.39}]}, {"quantity": "the fall in the conductivity, as a mean over directions, at 300 K with 1e20 defects per cm³, in per cent", "methods_and_checks": ["Each value is from VASP's force constants in that method, our T-matrix for one defect, and phono3py's Boltzmann equation, with our own sum over the three lowest branches. HSE06 and PBEsol take part of their force constants from r²SCAN, so the three aren't independent. Scattering by free carriers is left out, and for dopants that give them the measured added resistivity is typically four times r²SCAN's. For other impurities r²SCAN's is typically off by a factor of 1.6, either way. Both missed our pass mark of 1.5. Defects nearly always lower the conductivity, so the tally of signs says little here."], "members": [{"member": "a charge of +2", "r²SCAN": 47.1, "HSE06": 46.9, "PBEsol": 48.4}, {"member": "a charge of 0", "r²SCAN": 59.8}]}]}